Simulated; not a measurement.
{"film": "amorphous In–Ga–Zn oxide (In:Ga:Zn = 3:1:2)", "defect": "an added water molecule", "series": "Water molecules in amorphous In–Ga–Zn oxide (In:Ga:Zn = 3:1:2), from site to site", "method": "Plane-wave PAW DFT in our DFT code, at the one k-point (¼, ¼, ¼) and at the film's own fixed lattice. r²SCAN found the structures, with the middle of a smooth cutoff at 330 eV in the searches and then at 540 eV. HSE06, DD-PBE0 and HISS are single points at those structures, at 510 eV. DD-PBE0 has 1/ε∞ = 0.26 of exact exchange, by the film's calculated ε∞, and HISS is a double range-separated hybrid. An even number of electrons was relaxed without spin, and then tested for a lower magnetic state in r²SCAN, but not in the hybrids. \"HSE06, relaxed\" is no single point, but has each structure converged again in HSE06. At each charge DFT relaxed starting structures about the site. Where a first round of those gave a form of the wanted sort, with an even number of electrons, a learned potential proposed more. The lowest form of that sort was taken, which needn't be the lowest in the cell. Where hops were searched, it then settled, step by step, into any lower minimum that it reaches with its charge kept, either over less than 0.2 eV or, if that minimum is no hop away, by a way no higher than its lowest hop. The film wasn't annealed about it. Only the neutral molecule was searched, whole or split into two hydroxyls. For those, each H in turn was also tried on every O within 6 Å of the chosen one, so they needn't be neighbours. The first starts lay within about 3.5 Å of the chosen O, and were followed wherever they relaxed to. No dispersion correction was added, which would lower a molecule's energy in the film. Its turning and rattling are treated as harmonic vibrations, which is crude in a wide void. A formation energy counts from the free molecule at rest. The edges are from a 2×2×2 mesh through Γ. Electrons that spread over more than a quarter of the atoms are the band's, and give no value. Atoms' charges and spins, lengths and harmonic wavenumbers are r²SCAN's, the last with all but the defect's own atoms held. A free energy adds the ideal gases, those atoms' modes and an O₂'s spin states, less the chosen O's three modes for each O of the film that those atoms include or replace, and no other change in the film's vibrations or edges. To see whether the glass itself had relaxed, each of r²SCAN's forms was undone and relaxed, which can miss a gain. A form one hop away wasn't, and may include one. It's the end of a hop that was recorded, and others may end lower. In, Ga and Zn count as bonded to O, F or N within 2.65, 2.35 and 2.5 Å, and to Cl within 0.35 more. Two anions are bonded within 2.1 Å, or 2.3 with Cl. A metal's count of O leaves out an added O₂. Its bond to O is broken or made if it passes that length by 0.15 Å on both sides. Coordinates are in Å from the middle of the defect's anions, or from the O that has most of a lone hole, as are a form's distances to the chosen site and to other forms. The film's change leaves out any atom that is added or taken out, with its bonds.", "film's_making": "The film is modelled by 7 cubic, periodic and stoichiometric cells of 168 atoms, with no surface and no hydrogen of their own. A learned potential cooled each from a melt, at 10 K/ps from 1,900 to 700 K, at no pressure. 1 more of this film's cells was dropped for beginning to crystallise. r²SCAN relaxed the cells to zero pressure, though a cube keeps a shear stress of about 1 GPa, and aged them: it put a vacancy (neutral, and +2) or a proton at each O, or a hydride beside each metal atom, relaxed, undid that and relaxed again, and kept any form that was over 0.04 eV lower with no O–O or metal–metal bond. A wider search can still find lower ones. A sputtered or ALD film isn't made so, and its structure may differ.", "known_errors": "At 30 sites of ten such defects in three compositions, r²SCAN's search was repeated with up to twice the starts and other random shakes. Of their 55 forms, 51 kept their energy within 0.05 eV. The other four differed by 0.3 to 0.5 eV (20 to 35% of r²SCAN's mean gap), two each way, so a search can miss a lower form. In cells four times as large, relaxed again in r²SCAN at the lower cutoff and with no new search, 55 formation energies moved by 0.13 eV, and 39 levels by 0.12 (root mean squares; both about 9% of that gap). Those of charged added O, of two holes and of two trapped electrons moved by up to 0.5. At the same structures, 16 r²SCAN levels differed in VASP by 0.04 eV, and 47 formation energies by 0.08 (root mean squares; 3 and 6% of that gap).", "lab_check": "No energy or level of this defect in an amorphous film was compared with a measurement, so those and their trends with composition are unchecked. In crystals, the enthalpies of making Zn(OH)₂, GaOOH and In(OH)₃ from their metals' oxides and water vapour were compared with measured ones, at 298 K and with r²SCAN's harmonic modes. HSE06's were 20% off (0.14 eV for each H₂O; a root mean square), within our bar of 0.2 eV, DD-PBE0's 19%, HISS's 18% and r²SCAN's 6%. HSE06's changes between metals were off by 97% of the measured changes (0.2 eV), which misses our bar of 50%, mostly as it binds GaOOH's water too weakly. The other hybrids' were about as far off, and r²SCAN's by 25%.", "cell": {"atoms": "In36 Ga12 Zn24 O96", "side_Å": 12.93, "film's_density_g/cm³": 6.19}, "site": "cell 4, site 153, an O that was chosen beside its cell's widest void", "cell's_gap_eV": {"r²SCAN": 1.07, "HSE06": 2.15, "DD-PBE0": 2.94, "HISS": 3.04, "HSE06, relaxed": 2.22}, "charges": [{"charge": "0", "starting_structures": "178", "it_is": "two hydroxyls", "its_anions": [{"atom": "O", "its_metals_(and_how_many_O_each_has)": "In at 2.19 Å (6 O), In at 2.21 Å (5 O), In at 2.27 Å (5 O)", "Bader_charge_e": -1.31}, {"atom": "O", "its_metals_(and_how_many_O_each_has)": "Zn at 2.03 Å (5 O), In at 2.10 Å (5 O)", "Bader_charge_e": -1.29}], "hydrogen": [{"nearest_O_Å": 1.0, "next_O_Å": 1.61, "between_those_O_Å": 2.61, "nearest_O's_metals": "Zn at 2.03 Å (5 O), In at 2.10 Å (5 O)", "other_H_Å": 6.558, "Bader_charge_e": 0.61}, {"nearest_O_Å": 1.035, "next_O_Å": 1.48, "between_those_O_Å": 2.48, "nearest_O's_metals": "In at 2.19 Å (6 O), In at 2.21 Å (5 O), In at 2.27 Å (5 O)", "other_H_Å": 6.558, "Bader_charge_e": 0.63}], "from_the_chosen_site_Å": 2.65, "film's_change": {"furthest_move": "O by 1.55 Å", "move_over_0.5_Å": "4 O, 1 In, 1 Zn and 1 Ga", "bonds_broken": "4 In–O, 1 Ga–O and 1 Zn–O", "bonds_made": "2 In–O and 3 Zn–O"}, "its_own_atoms'_wavenumbers_cm⁻¹": [2992, 2415, 1203, 1195, 1194, 1034, 477, 447, 392, 352, 330, 262], "formation_energy_eV": {"r²SCAN": -1.41, "HSE06": -1.19, "DD-PBE0": -1.24, "HISS": -1.55, "HSE06, relaxed": -1.17}, "to_add_for_a_free_energy_eV": {"against": "0.01 bar of H₂O"}, "lowest_form_of_the_other_sort": {"it_is": "a whole molecule", "its_anions": [{"atom": "O", "its_metals_(and_how_many_O_each_has)": "In at 2.34 Å (5 O), In at 2.41 Å (6 O)", "Bader_charge_e": -1.26}], "hydrogen": [{"nearest_O_Å": 0.976, "next_O_Å": 1.97, "between_those_O_Å": 2.9, "nearest_O's_metals": "In at 2.34 Å (5 O), In at 2.41 Å (6 O)", "other_H_Å": 1.619, "Bader_charge_e": 0.61}, {"nearest_O_Å": 1.067, "next_O_Å": 1.44, "between_those_O_Å": 2.51, "nearest_O's_metals": "In at 2.34 Å (5 O), In at 2.41 Å (6 O)", "other_H_Å": 1.619, "Bader_charge_e": 0.62}], "from_the_chosen_site_Å": 2.45, "film's_change": {"furthest_move": "O by 0.44 Å", "bonds_broken": "1 In–O", "bonds_made": "1 Zn–O"}, "its_own_atoms'_wavenumbers_cm⁻¹": [3523, 1909, 1612, 1342, 890, 729, 368, 330, 204], "formation_energy_eV": {"r²SCAN": -0.34, "HSE06": 0.01, "DD-PBE0": -0.01, "HISS": -0.08, "HSE06, relaxed": 0.02}, "to_add_for_a_free_energy_eV": {"against": "0.01 bar of H₂O"}}}], "two_hydroxyls_over_the_whole_molecule_eV": {"r²SCAN": -1.07, "HSE06": -1.21, "DD-PBE0": -1.23, "HISS": -1.48, "HSE06, relaxed": -1.18}, "notes": ["At charge 0, the film doesn't go back once the defect is undone, but in r²SCAN stays 0.12 eV over where it began."], "note_on_the_runs": "A run of rough relaxations has up to four, with the time of all and the steps of the longest.", "run_times": ["rough r²SCAN relaxations of a search, in our DFT code, 50 runs (168 to 171 atoms): 113 to 2,707 s each on 4 vCPUs (AMD EPYC, Intel Xeon).", "relaxations with a learned potential, and not DFT (171 atoms): 6 s on one shared H100.", "r²SCAN relaxation and single point, in our DFT code, 4 runs (168 to 171 atoms): 186 to 589 s each on 8 vCPUs (AMD EPYC, Intel Xeon).", "single points in HSE06, DD-PBE0, HISS, with the search for lower states, in our DFT code, 2 runs (171 atoms): 43 to 64 s each on one H100.", "HSE06 relaxation and single point, in our DFT code, 2 runs (171 atoms): 26 to 29 s each on one H100.", "r²SCAN force constants by finite differences, in our DFT code, 3 runs (168 to 171 atoms): 213 to 1,489 s each on 8 vCPUs (AMD EPYC, Intel Xeon).", "the molecule H₂O in each method, with its modes, in our DFT code (3 atoms): 463 s on 8 vCPUs (Intel Xeon).", "rough r²SCAN relaxations of a search, in our DFT code (168 atoms): 65 s on 8 vCPUs (AMD EPYC).", "single points in HSE06, DD-PBE0, HISS, with the search for lower states, in our DFT code (168 atoms): 54 s on one H200.", "HSE06 relaxation and single point, in our DFT code (168 atoms): 21 s on one H200.", "single points in r²SCAN, HSE06, DD-PBE0, HISS, with the search for lower states, in our DFT code (168 atoms): 129 s on one H200.", "single points in HSE06, with the search for lower states, in our DFT code (168 atoms): 40 s on one H200."]}